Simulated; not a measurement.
{"formula": "AuAmBr6", "space_group": "C2/m", "property": "effective masses", "method": {"name": "r²SCAN+rVV10 without spin–orbit coupling or phonons, as the bare bands' conductivity masses, averaged over each edge's carriers at 300 K", "program": "The DFT code and BoltzTraP2 26.3.1"}, "notes": ["A carrier's mass is the harmonic mean over directions.", "The distance to the next band is the least at one k-point, among the states within 0.1 eV of the edge.", "The moments are held in their order, which a real crystal may have lost at 300 K. Another order, even of nearly the same energy, can halve or double a heavy mass.", "Values are capped at 50 mₑ. A heavier mass is only rough, and the interpolation's noise can make it far too light.", "In reality an actinide's 5f bands are much changed by spin–orbit coupling and by correlation, which are left out, so the figures for any edge that is made of them are only a rough guide.", "The remaining notes are on the crystal's structure and ground state.", "Nearly all the compounds of Am from which the hull is built are copies of like elements' compounds, so a missing competing phase is likelier than usual.", "A partly filled 5f shell has several states in r²SCAN, and a calculation can end in one that is up to 0.1 eV per atom above the lowest, with another gap and another ranking of the magnetic orders. In our tests against measurement, r²SCAN bound trivalent americium too weakly, by about 0.8 eV for each Am atom, and tetravalent by 0.4. So it can make americium divalent where it really isn't.", "The ground state's moments on americium are the spins alone, without the orbital moments that spin–orbit coupling brings. In trivalent americium, the usual kind, the orbital moment cancels the spin, so americium may really have no moment.", "r²SCAN puts the filled 5f levels of americium too high and the empty ones too low, so the real gap may be much wider than r²SCAN's, as it was by 1.5 to 2 eV in our tests of three dioxides.", "The ground state's two gaps alone don't show whether spin–orbit coupling has inverted the bands.", "With spin–orbit coupling a gap in r²SCAN+rVV10 is usually too narrow, unless the bands are inverted, so it needn't be nearer the real one than the gap without.", "r²SCAN+rVV10 can choose the wrong magnetic order, or give one to a crystal that really has none."], "caution": "Some of these results are doubtful; see the notes after them.", "values": {"electron_mass_mₑ": 1.7, "electron_masses_by_direction_mₑ": {"along b": 0.57, "at 19° from the normal to the bc plane": 35, "at 19° from c": "over 50"}, "electron_density_of_states_mass_mₑ": 6.5, "effective_density_of_conduction_states_at_300_K_per_cm3": 4.1e+20, "distance_to_the_next_conduction_band_of_its_spin_eV": 0.03, "hole_mass_mₑ": 14, "hole_masses_by_direction_mₑ": {"along b": 6.5, "at 9° from a": 22, "at 9° from the normal to the ab plane": "over 50"}, "hole_density_of_states_mass_mₑ": 7.6, "effective_density_of_valence_states_at_300_K_per_cm3": 5.3e+20, "distance_to_the_next_valence_band_of_its_spin_eV": 0.07}, "structure": {"cell": {"a": 7.167, "b": 10.725, "c": 7.243, "beta": 113}, "sites": [["Au", "2a", 0, 0, 0], ["Am", "2d", 0, 0.5, 0.5], ["Br", "4i", 0.2729, 0, 0.7273], ["Br", "8j", 0.2029, 0.1711, 0.2192]], "relaxed_in": "r²SCAN+rVV10", "starting_structure": "a guess, made by putting other elements into a known structure and scaling its cell"}, "ground_state": {"method": "r²SCAN+rVV10", "program": "dft", "energy_above_hull_meV_per_atom": 78, "magnetic_order": "antiferromagnetic"}, "notes_on_the_results": {"notes": ["Spin–orbit coupling, which is left out, takes much of r²SCAN+rVV10's gap, so the real masses may be far from these, and even several times lighter.", "Electrons: 0.57 mₑ along b, 35.1 at 19° from the normal to the bc plane and 79 at 19° from c, with a harmonic mean of 1.67. Their density-of-states mass, with all bands and valleys, is 6.47 mₑ. At the edge's own wavevector, the next band of its spin lies 0.11 eV higher. Among the states within 0.1 eV of the edge, that vertical distance falls to about 0.03 eV.", "Holes: 6.46 mₑ along b, 22.0 at 9° from a and 100 at 9° from the normal to the ab plane, with a harmonic mean of 14.3. Their density-of-states mass, with all bands and valleys, is 7.60 mₑ. At the edge's own wavevector, the next band of its spin lies 0.28 eV lower. Among the states within 0.1 eV of the edge, that vertical distance falls to about 0.07 eV.", "The gap of these bands, 0.41 eV, is well under HSE06's, 1.21, so their edges may be other states than the real ones, or have other shapes.", "The magnetic cell is twice as large as the crystal's primitive cell. That folds the bands, so the next band can be the same one, brought from another wavevector.", "The remaining notes are on the crystal's structure and ground state.", "The crystal's relaxation moved far from the starting structure."], "on_the_method": {"known_error": "We have no test on magnets or on bands as narrow as its holes', whose masses depend strongly on the functional, and whose real carriers often hop as small polarons."}}, "run_times": {"this_property": ["r²SCAN+rVV10 single point with band energies, 6 runs (16 atoms, 96 k-points, spin-polarised): from 68 s (bands at 39 k-points) to 4.0 min (bands at 320 k-points) on 16 vCPUs (Intel Xeon), summing to 15 min.", "BoltzTraP2, band interpolation and Boltzmann transport (16 atoms, 14 bands, 521 irreducible k-points): 5 s on 4 vCPUs (AMD EPYC).", "Together these used 4.0 vCPU-hours."]}}